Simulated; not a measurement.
{"formula": "Rb2Tc3Se6", "space_group": "C2/c", "property": "orbital make-up of the electronic states", "method": {"name": "r²SCAN+rVV10, with Löwdin's projections of the states", "program": "our DFT code", "known_error": "In our tests on 61 crystals, our DFT code and VASP agreed within 0.05 eV on a centre and 1 point on a share nine times in ten, but another choice of orbitals often changes a share by 10 to 60% of itself, and typically moves a centre by 0.1 eV, or by 0.3 for an early metal's d and 0.7 for a metal's p."}, "notes": ["Our DFT code projects the states on free atoms' orbitals, made orthogonal by Löwdin's method, and our own script averages over energy, so counts and shares are approximate.", "A shell's centre is the mean energy of the middle 80% of its filled states, over all its element's atoms, and its marks are the means around their 10% and 90% points. Its count includes its share of the bonds, so a formally empty shell has one too.", "Energies are from the valence-band top, and states are counted down to −12 eV, or −17 for Rb 4p and Se 4p. A shell may have gaps between its marks, so its centre is a mean and needn't be a level. Weight in a distant band can pull a mark far out, and the centre too.", "The shares of the highest filled and the lowest empty state are means over any states that are degenerate with them. Those within 0.3 eV can differ, since a flatter band nearby can outweigh that state.", "The rest of the states lies in shells that aren't named, such as most elements' outer s, or in no orbital, as between the atoms. Most metals' empty p shells aren't projected on, so their neighbours' counts and shares take in part of that weight.", "These states are calculated without spin–orbit coupling, which would split Rb 4p and Se 4p."], "caution": "The crystal's structure or ground state is in some doubt; see the notes after the results.", "values": {"filled_shells": {"Rb 4p": {"electrons_per_atom": 6.0, "centre_eV": -11.33, "lower_mark_eV": -11.8, "upper_mark_eV": -11.1}, "Tc 4d": {"electrons_per_atom": 5.8, "centre_eV": -3.21, "lower_mark_eV": -5.5, "upper_mark_eV": -1.2}, "Se 4p": {"electrons_per_atom": 4.5, "centre_eV": -2.97, "lower_mark_eV": -5.4, "upper_mark_eV": -0.7}}, "shares_within_0.3_eV_of_the_valence_band_top_percent": {"Se 4p": 84, "Tc 4d": 12, "the rest": 3}, "shares_within_0.3_eV_of_the_conduction_band_bottom_percent": {"Tc 4d": 77, "Se 4p": 17, "the rest": 5}, "shares_of_the_highest_filled_state_percent": {"Se 4p": 80, "Tc 4d": 17, "the rest": 2}, "shares_of_the_lowest_empty_state_percent": {"Tc 4d": 99, "the rest": 1}}, "structure": {"cell": {"a": 17.592, "b": 10.067, "c": 12.435, "beta": 91.29}, "sites": [["Rb", "4e", 0, 0.1245, 0.25], ["Rb", "4e", 0, 0.7241, 0.25], ["Rb", "8f", 0.1101, 0.2462, 0.0198], ["Tc", "8f", 0.1607, 0.3431, 0.4763], ["Tc", "8f", 0.2097, 0.1745, 0.6226], ["Tc", "8f", 0.2115, 0.1111, 0.4171], ["Se", "8f", 0.0336, 0.4645, 0.4207], ["Se", "8f", 0.0875, 0.131, 0.517], ["Se", "8f", 0.1506, 0.0787, 0.7986], ["Se", "8f", 0.1638, 0.4039, 0.6708], ["Se", "8f", 0.1678, 0.2817, 0.2817], ["Se", "8f", 0.2402, 0.4562, 0.9367]], "relaxed_in": "r²SCAN+rVV10", "starting_structure": "a calculated one from the Materials Project"}, "ground_state": {"method": "r²SCAN+rVV10", "program": "our DFT code", "energy_above_hull_meV_per_atom": 0, "magnetic_order": "none"}, "notes_on_the_results": {"notes": ["The highest energy at which Rb 4p holds most of the states is −10.99 eV, and the next band begins 5.15 eV above that.", "The remaining notes are on the crystal's structure and ground state.", "At its size, the gap in r²SCAN+rVV10 is typically 20 to 40% too narrow, by our tests, and can be under half the real one."]}, "run_times": {"this_property": ["Our DFT code, r²SCAN+rVV10 single point with density of states (44 atoms, 3×3×3 k-mesh, 245-point k-mesh for the density of states): 17 min on 16 vCPUs (Intel Xeon)."]}}